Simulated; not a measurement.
{"formula": "Y2Au6Al3", "space_group": "R-3c", "property": "optical response and colour of a metal", "method": {"name": "r²SCAN", "program": "dft", "known_error": "In our tests on 21 metals, its reflectance near 633 nm missed the measured one by 4 percentage points in the median, but by 19 to 28 in copper, TiN and AuAl₂, and in an earlier test by 38 in VN."}, "notes": ["The spectrum is that of independent particles, without local fields or spin–orbit coupling. The free electrons' damping isn't calculated, but taken as 0.1 eV. The transitions between bands are smeared by 0.1 eV, and their lifetimes, which would smooth peaks and dips, are left out.", "A reflectance is a flat surface's at normal incidence, and the colour is that of its mirror reflection in daylight. They and ε are means over polarisations. The film is free-standing and has that mean ε, and the sunlight is AM1.5G. The sphere is far smaller than the wavelength, and a value for a range is a mean over photon energy.", "r²SCAN puts the filled d bands of Au too high, so any transitions from them begin too low, in a true metal by some tenths of an eV.", "The lowest plasmon is taken as the first energy at which ε₁ rises through zero with an ε₂ under 2, or under 5 if that zero is sharp. The strongest peak of energy loss can lie far higher. Over 8 eV ε₁ often grazes zero, so the plasmon can be many eV wide, and another zero could have counted. Its energy hasn't been tested against measurement."], "values": {"unscreened_plasma_energy_of_free_electrons_eV": 2.94, "least_unscreened_plasma_energy_over_polarisations_eV": 2.71, "polarisation_of_plasmon_and_onset": "along c", "lowest_plasmon_eV": 12.06, "interband_onset_eV": null, "reflectance_percent": {"450 nm": 46, "550 nm": 50, "633 nm": 60, "650 nm": 61}, "permittivity_at_633_nm": {"ε1": -6.7, "ε2": 16}, "interband_ε2": {"0.5 eV": 67, "0.75 eV": 67, "1 eV": 49, "1.25 eV": 32, "1.5 eV": 22, "2 eV": 15, "3 eV": 12, "5 eV": 7.7}, "plasmonic_quality_−ε1/ε2_at_633_nm": 0.42, "colour_CIELAB": {"L*": 77, "a*": 5, "b*": 5, "C*": 8}, "sunlight_absorbed_by_an_opaque_piece_percent": 40, "daylight_through_a_10_nm_film_percent": 32, "width_of_hyperbolic_range_eV": 0.0, "absorption_of_a_small_sphere_in_water_um2_per_um3": {"400 to 700 nm": 19, "700 to 1350 nm": 5.1}, "mean_interband_ε2_from_800_to_2500_nm": 47}, "structure": {"cell": {"a": 8.178, "c": 21.84}, "sites": [["Y", "12c", 0, 0, 0.0902], ["Au", "36f", 0.0139, 0.3653, 0.3507], ["Al", "18e", 0.2003, 0, 0.25]], "relaxed_in": "r²SCAN", "starting_structure": "a guess, made by putting other elements into another crystal's structure, and relaxing or resizing it with learned potentials"}, "ground_state": {"method": "r²SCAN", "program": "dft", "energy_above_hull_meV_per_atom": 0, "magnetic_order": "none"}, "notes_on_the_results": {"notes": ["The free electrons' plasma energy is 2.94 eV (2.7 across c and 3.4 along c). The plasmon is given for light polarised along c, where the crystal conducts best. That polarisation's ε₁ first rises through zero at 2.19 eV, but with an ε₂ of 13 that is too damped to count as a plasmon. The lowest zero that is sharp, or has little loss, is the plasmon at 12.06 eV.", "For light polarised along c, the ε₂ of the transitions between bands is already over 1 at 0.3 eV, the lowest energy that is looked at, so no onset is given. A clear window, in which it stays under 1 just above the plasmon, is looked for only where the plasmon lies under 5 eV.", "At 633 nm, depending on the polarisation, it reflects 62% across c and 54% along c, a contrast of 8 points.", "The absorption of a small sphere of it in water has no strong, clear peak between 0.5 and 5 eV, but rises to 69 μm² per μm³ by 5 eV. The sphere's plasmon needs ε₁ near −3.5 and a small ε₂.", "From 2.72 eV to 3.58 eV, ε₁ is negative for one polarisation and positive for another, and that is the widest of several such stretches. But to count as hyperbolic it has to be larger in size than ε₂ in both, and no such range is 0.05 eV wide. Within that stretch it comes nearest at 3.44 eV, where ε is 0.67 + 11i across c and −2.4 + 9.5i along c."]}, "run_times": {"this_property": ["r²SCAN single point with independent-particle optics (22 atoms, 162 k-points, 81-point k-mesh for the optics, 288 bands, k·p interpolation between the k-points): 87 s on 16 vCPUs (Intel Xeon)."]}}